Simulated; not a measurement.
{"formula": "CuAl5S8", "space_group": "F-43m", "property": "Pockels effect", "method": {"name": "r²SCAN perturbation theory for χ⁽²⁾, the Raman tensors, the Born charges and the vibrations at Γ, in a clamped cell at 0 K and at low optical frequency", "program": "The DFT code, with our own scripts for combining those by Veithen, Gonze and Ghosez's formula", "known_error": "In our tests on ten bulk crystals with gaps over 1.5 eV in r²SCAN, a main entry was typically 16% from the measured one and 0.6 to 1.3 times it, but three or four times off against films of AlN and GaN, and other entries were rougher."}, "notes": ["r is in Voigt's notation, with x, y and z along a, b and c. Symmetry gives the entries that aren't listed, and all change sign in the inverted crystal.", "Each largest value is over all polarisations of the light and directions of the field. The field's sense, which isn't given, is the one that makes r positive, and its parts' signs follow that.", "A field E changes the refractive index n by −n³rE/2.", "Copper's filled 3d levels lie too high in r²SCAN, which often makes the gap far too narrow, so the electrons' response may be several times too large.", "A direction in square brackets is a lattice vector's.", "The remaining notes are on the crystal's structure and ground state.", "r²SCAN puts Cu's and Ag's filled d levels too high, so such a compound's gap is typically 0.6 to 1.1 eV too narrow, and can close."], "structure": {"cell": {"a": 9.956}, "sites": [["Cu", "4a", 0, 0, 0], ["Al", "4c", 0.25, 0.25, 0.25], ["Al", "16e", 0.6317, 0.6317, 0.6317], ["S", "16e", 0.3832, 0.3832, 0.3832], ["S", "16e", 0.8683, 0.8683, 0.8683]], "relaxed_in": "r²SCAN", "starting_structure": "a calculated one from the Materials Project"}, "values": {"largest_r_pm_per_V": 0.52, "largest_n3r_pm_per_V": 7.93, "largest_n3r_over_the_permittivity_along_the_field_pm_per_V": 0.75, "of_the_largest_r": {"light_polarised": "along [111]", "field": "along [111]", "electrons_part_pm_per_V": 0.73, "ions_part_pm_per_V": -0.21, "clamped_permittivity_along_the_field": 10.6, "vibrations_that_give_most": [{"frequency_cm-1": 390, "part_pm_per_V": -0.37, "kinetic_energy": "53% on Al and 46% on S"}, {"frequency_cm-1": 265, "part_pm_per_V": 0.25, "kinetic_energy": "70% on S, 19% on Al and 11% on Cu"}, {"frequency_cm-1": 351, "part_pm_per_V": 0.19, "kinetic_energy": "67% on S and 33% on Al"}]}, "r_pm_per_V": {"r41": -0.45}, "electrons_parts_pm_per_V": {"r41": -0.64}, "ions_parts_pm_per_V": {"r41": 0.18}, "refractive_index": 2.474}, "ground_state": {"method": "r²SCAN", "program": "dft", "energy_above_hull_meV_per_atom": 0, "magnetic_order": "none"}, "notes_on_the_results": {"notes": ["The electrons' response keeps r²SCAN's own gap, which is about 1.8 eV on its k-mesh, though a mesh can miss the band edges. The cell is clamped, as above its acoustic resonances, so the part that a piezoelectric strain adds is left out.", "The product n³r is largest for about the same light and field as r.", "The ratio of n³r to the clamped permittivity along the field is largest for about the same light and field as r."]}, "run_times": {"this_property": ["r²SCAN DFPT Raman tensors and χ⁽²⁾ with their ground state (14 atoms, 4×4×4 k-mesh, further k-points of its own for the field's response): 30 s on 16 vCPUs (AMD EPYC).", "r²SCAN DFPT Γ-point phonons, permittivity and Born charges with their ground state (14 atoms, 4×4×4 k-mesh, further k-points of its own for the field's response): 27 s on 16 vCPUs (AMD EPYC).", "Together these used 15 vCPU-minutes."]}}